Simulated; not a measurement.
{"formula": "La4Zr3O12", "space_group": "P1", "property": "point defect", "of": {"defect": "interstitial La"}, "method": {"name": "r²SCAN supercell at one k-point, searched from several starting structures in PBEsol, corrected for its size, and set against HSE06's band edges", "program": "VASP 6.6.1, with our DFT code for the band edges and the permittivity, and pydefect 0.10.1 for the correction"}, "notes": ["Charges from +3 to −3 were calculated, in a supercell of 57 atoms whose images lie 9.5 Å apart. There, at one mean-value k-point, away from Γ, VASP relaxed 19 defect structures with PBEsol, and then, with r²SCAN, the best at each charge that the defect held. A relaxation stops, often at its first step in the second functional, once it is predicted to gain under 4 meV more in the first or 8 meV in the second, and that gain is counted. One that runs out of steps may have up to 50 meV left. The size correction (after Kumagai and Oba) uses a static permittivity of 22 to 30 by axis.", "The remaining notes are on the crystal's structure and ground state.", "The gap in r²SCAN is typically 20 to 30% too narrow, by our tests."], "caution": "Some of these results are doubtful; see the notes after them.", "structure": {"cell": {"a": 6.622, "b": 6.635, "c": 6.638, "alpha": 98.03, "beta": 98.81, "gamma": 100.44}, "sites": [["La", "1a", 0, 0, 0], ["La", "1a", 0.0981, 0.2662, 0.5671], ["La", "1a", 0.4024, 0.788, 0.7201], ["La", "1a", 0.5629, 0.0938, 0.2636], ["Zr", "1a", 0.3245, 0.5352, 0.1561], ["Zr", "1a", 0.7177, 0.4068, 0.8758], ["Zr", "1a", 0.8445, 0.7008, 0.4631], ["O", "1a", 0.023, 0.3791, 0.9584], ["O", "1a", 0.1016, 0.9446, 0.6737], ["O", "1a", 0.1052, 0.5824, 0.4159], ["O", "1a", 0.275, 0.2513, 0.2676], ["O", "1a", 0.2855, 0.81, 0.0546], ["O", "1a", 0.3974, 0.4544, 0.8392], ["O", "1a", 0.5244, 0.7588, 0.4076], ["O", "1a", 0.6384, 0.0971, 0.9184], ["O", "1a", 0.663, 0.4872, 0.1846], ["O", "1a", 0.7522, 0.3183, 0.5696], ["O", "1a", 0.7701, 0.6994, 0.7692], ["O", "1a", 0.8801, 0.9529, 0.3097]], "relaxed_in": "r²SCAN", "starting_structure": "a guess, made by putting other elements into another crystal's structure, and relaxing or resizing it with learned potentials"}, "values": {"host_band_gap_eV": 5.47, "stable_charges": [3, 2, 1, 0, -1, -2, -3], "transition_levels": [{"charges": "+3/+2", "above_valence_band_eV": 4.12, "below_conduction_band_eV": 1.35}, {"charges": "+2/+1", "above_valence_band_eV": 4.36, "below_conduction_band_eV": 1.11}, {"charges": "+1/0", "above_valence_band_eV": 4.54, "below_conduction_band_eV": 0.93}, {"charges": "0/-1", "above_valence_band_eV": 4.75, "below_conduction_band_eV": 0.72}, {"charges": "-1/-2", "above_valence_band_eV": 4.96, "below_conduction_band_eV": 0.51}, {"charges": "-2/-3", "above_valence_band_eV": 5.1, "below_conduction_band_eV": 0.37}], "formation_energy_with_fermi_level_at_valence_band_top_eV": {"+3": -7.91, "+2": -3.79, "+1": 0.57, "0": 5.11, "-1": 9.86, "-2": 14.82, "-3": 19.92}, "formation_energy_with_fermi_level_in_mid_gap_eV": 0.3, "growth_for_these_energies": {"favours_the_defect": "most", "chemical_potentials_from_elements_at_0_K_eV": {"La": -0.5}, "in_equilibrium_with": ["the phases into which the crystal would decompose, in its place", "solid La₂O₃ from the Materials Project", "solid La₂Zr₂O₇ from the Materials Project", "solid Zr₃O from the Materials Project"]}, "opposite_growth": {"chemical_potentials_from_elements_at_0_K_eV": {"La": -7.56}, "in_equilibrium_with": ["the phases into which the crystal would decompose, in its place", "O₂ gas at 1000 K and 1 bar", "solid La₂O₃ from the Materials Project"], "adds_to_formation_energy_eV": 7.05}, "unpaired_electrons": {"+3": 0, "+2": 1, "+1": 0, "0": null, "-1": 2, "-2": 1, "-3": 0}, "capture_of_a_carrier": {"charge_before": 2, "captures": "hole", "zero_phonon_line_eV": 4.12, "relaxation_energy_eV": 0.71, "mean_phonon_energy_meV": 57, "huang_rhys_factor": 12.4, "classical_barrier_to_nonradiative_capture_eV": 4.06, "emission_peak_if_radiative_eV": 3.41, "emission_width_at_300_K_eV": 0.53}}, "ground_state": {"method": "r²SCAN", "program": "our DFT code", "energy_above_hull_meV_per_atom": 65, "magnetic_order": "none"}, "notes_on_the_results": {"notes": ["Aligned by the mean electrostatic potential, HSE06's valence-band top lies 0.70 eV below r²SCAN's, and its conduction-band bottom 0.38 eV above r²SCAN's, whose gap is 4.39 eV with the supercell's settings. Unless it is said below, a deep level stays put while those edges move, so its depth changes by that edge's shift.", "At a charge of +3, it has 6 O at 2.24 to 2.43 Å, and one O atom has moved 0.7 Å off its site. At a charge of +2, with one unpaired electron and 56% of the atoms' spin on one La and one Zr, it has 6 O at 2.25 to 2.51 Å, and 2 O atoms have moved 0.6 to 0.8 Å off their sites. At a charge of +1, it has 6 O at 2.30 to 2.51 Å. At a charge of 0, with one unpaired electron and 71% of the atoms' spin on three La and one Zr, it has 6 O at 2.31 to 2.51 Å. At a charge of −1, with two unpaired electrons and 65% of the atoms' spin on one La and two Zr, it has 6 O at 2.33 to 2.61 Å.", "These energies put the crystal 65 meV per atom above its competing phases of other formulas, so it is taken as level with them, which narrows the chemical potentials' range or fixes them. From its element at 0 K, whatever else that would form, it costs 0.50 eV less.", "At a charge of +2 the defect can capture a hole from the valence-band top, which frees 4.12 eV. The atoms then move, by 3.3 amu^½ Å in mass-weighted distance, and give 0.71 eV to phonons, so the emission peaks at 3.41 eV. Of that relaxation, 0.36 eV is the correction for the cell's size, mostly for the ions' polarisation beyond it. The motion and its forces are only those within the cell. By the forces that set off that motion, the phonons' mean energy is 57 meV, and so the Huang–Rhys factor is 12. That makes the band 0.48 eV wide at half its height in the cold, and 0.53 eV at 300 K. The two states' parabolas cross 4.1 eV up, which is the classical barrier to capture without light. Any error in HSE06's gap passes into these energies. Stiff modes rule the phonons' mean energy, so the Huang–Rhys factor is a lower bound. The hole is taken from its band's edge, though by this method it first traps itself in this crystal, by 1.03 eV, which would lower the zero-phonon line by as much. In our tests in GaN, this method's emission peaks were 0.15 to 0.9 eV too low.", "At a charge of −1 at least one starting structure didn't settle, or rearranged the whole cell, and is left out. Where La has a partly filled d or f shell, its levels are less sure, since r²SCAN misplaces such a shell. The spin isn't settled, since with three unpaired electrons the charge of 0 lies only about 0.11 eV higher than with one. Much of the conduction-band bottom lies on La, whose 4f levels r²SCAN misplaces, so the defect's levels are less sure than usual.", "O₂ is taken as no richer than at 1000 K and 1 bar, and all else is at 0 K. With the Fermi level less than 2.64 eV above the valence-band top its energy is below zero, so it would form until it had pushed the Fermi level back. No growth is in equilibrium with so unstable a crystal. Its own atoms' chemical potentials are on average 0.06 eV higher than those that are used, and one element's may be many times that, which would shift the formation energies, but not the levels.", "The size correction reaches 1.9 eV, so the energy at a charge of +3 is less sure. The level (−2/−3) lies inside r²SCAN's own conduction band, and would leave the gap if it moved with that edge to HSE06's. By this method, the last electron at a charge of −1, −2 and −3 is bound hardly more deeply, if at all, than one that traps itself in the perfect crystal, which gains 0.66 eV with its self-interaction avoided. So it may belong or pass to the host, and those charges may not be stable. The charges +2, +1, 0, −1 and −2 are stable by 0.12 eV at most, which is within this method's error, so they may not all be stable. Its structure at a charge of −2 and −3 isn't described here, and may differ by bonds that are broken or made. Each charge's spin was chosen at a k-point that splits degenerate levels, and in PBEsol unless another came close there, so a higher one may be the true one. Only its likeliest places were calculated, so a lower one may have been missed. Only the nearest neighbours are listed, so longer bonds may be left out. HSE06 often makes so wide a gap too narrow, by a few tenths of an eV or, in the widest, by over 2 eV, so levels may lie further from one edge or both than is given, and one just inside the true gap may be missed. The edges' error also passes into the formation energies of charged states, and of those with a shallow or localised carrier.", "The remaining notes are on the crystal's structure and ground state.", "Another structure of this formula, one built by analogy with a form of Y₄Zr₃O₁₂, in space group P-1, lies 24 meV per atom below the crystal."], "on_the_method": {"known_error": "This sort of defect wasn't checked systematically, but donors' levels deeper than 0.1 eV were 0.4 eV from measured ones on average, and anion vacancies' 0.6 eV; formation energies were 0.5 eV off for Schottky and Frenkel pairs, nearly all in halides, and a like calculation of neutral oxygen vacancies was 0.8 eV off."}}, "run_times": {"this_property": ["Our DFT code, r²SCAN single point (19 atoms, 36 k-points): 22 s on 4 vCPUs (AMD EPYC).", "Our DFT code, HSE06 single point with band energies (19 atoms, 3×3×3 k-mesh, bands at 6 k-points): 2.9 min on 16 vCPUs (AMD EPYC).", "Our DFT code, r²SCAN single point with band energies (19 atoms, 75 k-points, bands at 4 k-points): 12 s on 16 vCPUs (AMD EPYC).", "Our DFT code, r²SCAN DFPT Γ-point phonons, permittivity and Born charges with their ground state (19 atoms, 36 k-points, further k-points of its own for the field's response): 81 s on 16 vCPUs (AMD EPYC).", "pydefect, finite-size charge corrections, 24 runs: 2 to 4 s each on 4 vCPUs (AMD EPYC), summing to 60 s.", "Its runs, timed or not, include those on the perfect crystal, and any on an element, but not those behind its hull of competing phases."]}}